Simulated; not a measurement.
{"material": "amorphous Hf₇₆Ta₁₇Zr₇ oxide", "family": "amorphous high-κ oxides", "design": {"base": "Hf", "second": "Zr", "second_percent": 7, "third": "Ta", "third_percent": 17, "fourth": null, "fourth_percent": 0, "nitrogen": 0}, "nominal_atomic_percent": {"Hf": 24.64, "O": 67.59, "Ta": 5.51, "Zr": 2.27}, "method": "One cell of this glass, which learned potentials quenched from the melt and DFT then relaxed. One cell's values scatter about the glass's. Springs kept the hot anions from pairing. So fast a quench leaves more disorder than a real glass has, and the composition may really crystallise or unmix. VASP then calculated the cells in r²SCAN+rVV10 at one k-point, without spin. A cell counts as relaxed if no force is over 0.15 eV/Å. A learned potential proposes how the ions follow a strain or a field, and directions in which it slides are pinned. That can leave one cell's modulus a fifth too high. The moduli are Voigt's averages, an upper bound. Neighbours are counted within 1.32 times the cation's usual distance to its three nearest anions, and their means are over the cations. The mean bond length averages each kind of bond's median. The formation energy is from the elements' crystals and molecules, whose runs had their own cutoff and k-meshes, with no correction. The electrons' responses are plain r²SCAN's. The spectrum is of independent electrons on a finer mesh, with the empty bands raised by HSE06's shift. Tauc's line is fitted where α is 30,000 to 200,000 per cm, and no gap is given where it ends well below the cells' lowest transitions. The index is at 633 nm, from ε∞ in a finite field, with that spectrum's dispersion.", "check_against_measurements": {"summary": "Against measurements on dense films and bulk glasses of oxides and oxynitrides, this method's mean error, and its root-mean-square error in a change, were: density 1% low and 5% (45 cases); Young's modulus 18% low and 21% (29 cases); index 1% high and 3% (34 cases); dielectric constant κ 3% low and 37% (76 cases); Tauc gap 13% low and 23% (31 cases, and 1 with no value). Over amorphous materials of all sorts, they were 1% high and 2% for 50 bond lengths, and 1% high and 13% for 53 coordination numbers. No formation energy or thermal conductivity was compared.", "properties": {"density": {"bar": "met", "least_change_taken_as_resolved": "12%"}, "Young's modulus": {"bar": "missed, with an error in a change of 21% (23% among films), against a bar of 11% and 64% for predicting no change", "least_change_taken_as_resolved": "26%"}, "refractive index": {"bar": "missed, with an error in a change of 4.1% among films, against a bar of 3.5% and 19% for predicting no change", "least_change_taken_as_resolved": "7%"}, "dielectric constant κ": {"bar": "missed, with an error in a change of 37% (45% among films), against a bar of 15% and 90% for predicting no change", "least_change_taken_as_resolved": "57%"}, "Tauc gap": {"bar": "missed, with an error in a change of 23%, against a bar of 9% and 39% for predicting no change", "least_change_taken_as_resolved": "26%"}, "mean bond length": {"bar": "missed, with an error in a change of 2.7% among films, against a bar of 2% and 22% for predicting no change", "least_change_taken_as_resolved": "4%"}, "mean coordination number": {"bar": "missed, with an error in a change of 13% (15% among films), against a bar of 10% and 69% for predicting no change", "least_change_taken_as_resolved": "17%"}}}, "atoms_in_the_cell": {"Hf": 24, "O": 67, "Ta": 6, "Zr": 2}, "density_g_per_cm3": 9.111, "youngs_modulus_gpa": 160.67, "mean_coordination": 6.375, "mean_bond_length_angstrom": 2.085, "formation_energy_ev_per_atom": -3.6, "static_dielectric_constant": 17.901, "refractive_index": 2.122, "tauc_gap_ev": 4.965, "bulk_modulus_gpa": 139.33, "shear_modulus_gpa": 61.427, "electronic_dielectric_constant": 4.359, "hse06_gap_between_levels_at_gamma_ev": 4.941, "failures": [], "structure_from_the_learned_potential": {"cubic_cell_side_angstrom": 10.695, "positions_angstrom": {"Hf": [[5.004, 3.889, 3.292], [7.269, 0.978, 8.92], [8.965, 9.49, 6.937], [2.802, 0.331, 9.807], [1.907, 4.371, 4.038], [10.377, 1.69, 5.871], [6.263, 8.421, 5.097], [3.722, 5.949, 6.327], [4.605, 8.76, 8.325], [2.603, 3.967, 0.65], [0.589, 7.264, 3.326], [7.151, 1.396, 5.381], [7.072, 6.806, 8.484], [8.052, 4.927, 5.399], [3.993, 7.015, 3.258], [0.691, 1.405, 2.813], [4.011, 0.078, 3.438], [5.402, 1.709, 0.903], [8.778, 10.018, 3.067], [9.981, 9.962, 10.559], [2.369, 3.193, 7.78], [5.967, 3.758, 8.228], [6.353, 9.033, 0.892], [8.005, 6.837, 2.721]], "O": [[6.598, 3.416, 4.528], [3.558, 1.705, 8.512], [8.684, 9.868, 8.874], [6.891, 3.073, 1.675], [7.094, 6.962, 0.948], [3.205, 5.11, 2.51], [5.025, 6.739, 5.069], [8.848, 6.85, 9.37], [10.128, 0.489, 4.229], [9.251, 1.364, 10.083], [9.487, 8.196, 3.553], [4.984, 9.302, 6.418], [4.673, 3.83, 1.015], [10.338, 10.618, 1.763], [2.905, 10.431, 5.355], [7.567, 6.748, 4.758], [3.847, 4.268, 4.882], [7.627, 1.108, 3.346], [0.938, 2.588, 4.614], [9.781, 2.554, 2.082], [3.42, 1.724, 0.394], [6.962, 8.691, 3.026], [0.635, 5.969, 8.801], [1.273, 5.674, 0.602], [2.94, 10.095, 7.785], [2.33, 7.508, 6.97], [0.256, 10.546, 6.717], [8.407, 4.86, 3.286], [4.638, 1.984, 2.867], [10.506, 8.089, 6.898], [4.084, 4.342, 7.725], [0.917, 0.236, 9.895], [5.009, 10.419, 1.675], [6.368, 5.215, 9.601], [1.505, 3.29, 9.692], [4.561, 8.86, 3.828], [8.502, 0.88, 6.915], [5.26, 0.738, 5.067], [9.701, 4.397, 10.409], [6.928, 5.143, 7.051], [2.482, 6.481, 4.535], [2.195, 7.779, 2.227], [7.787, 9.955, 5.18], [3.338, 9.03, 10.007], [4.539, 7.562, 1.24], [0.425, 8.142, 10.529], [6.057, 2.435, 9.732], [8.383, 9.338, 1.09], [1.793, 4.867, 6.488], [8.835, 2.831, 5.113], [6.055, 2.018, 7.073], [6.112, 8.254, 9.637], [1.702, 3.163, 2.265], [8.258, 3.064, 8.446], [0.259, 5.466, 3.993], [6.696, 0.246, 0.021], [3.566, 5.753, 10.366], [9.793, 6.615, 1.688], [5.492, 10.653, 8.377], [4.938, 6.885, 7.754], [1.09, 8.7, 4.644], [7.451, 8.13, 6.984], [0.246, 2.672, 7.601], [2.248, 0.257, 2.673], [5.757, 5.744, 2.748], [2.995, 2.047, 6.244], [9.67, 5.396, 6.504]], "Ta": [[1.665, 9.306, 6.254], [0.509, 6.287, 7.051], [10.225, 6.287, 10.572], [8.236, 2.973, 2.918], [4.214, 0.677, 6.772], [9.907, 2.912, 9.297]], "Zr": [[5.419, 5.745, 0.625], [2.536, 7.392, 0.307]]}}, "structure_relaxed_by_dft": {"cubic_cell_side_angstrom": 10.648, "positions_angstrom": {"Hf": [[4.97, 3.876, 3.27], [7.273, 0.977, 8.887], [8.922, 9.435, 6.889], [2.793, 0.341, 9.785], [1.877, 4.356, 4.075], [10.319, 1.669, 5.87], [6.234, 8.392, 5.063], [3.708, 5.93, 6.308], [4.588, 8.734, 8.294], [2.601, 3.939, 0.672], [0.602, 7.251, 3.354], [7.116, 1.395, 5.337], [7.044, 6.759, 8.426], [8.01, 4.894, 5.363], [3.981, 6.986, 3.236], [0.676, 1.407, 2.812], [3.979, 0.076, 3.404], [5.398, 1.702, 0.897], [8.741, 9.977, 3.048], [9.932, 9.908, 10.511], [2.345, 3.176, 7.764], [5.923, 3.728, 8.182], [6.323, 8.986, 0.88], [7.994, 6.813, 2.711]], "O": [[6.571, 3.402, 4.492], [3.55, 1.711, 8.486], [8.656, 9.808, 8.826], [6.869, 3.076, 1.635], [7.106, 6.907, 0.926], [3.179, 5.088, 2.518], [5.009, 6.71, 5.047], [8.823, 6.833, 9.301], [10.078, 0.478, 4.225], [9.189, 1.34, 10.056], [9.454, 8.172, 3.568], [4.938, 9.265, 6.384], [4.667, 3.817, 1.049], [10.287, 10.584, 1.754], [2.9, 10.402, 5.324], [7.558, 6.728, 4.749], [3.818, 4.25, 4.869], [7.587, 1.104, 3.298], [0.917, 2.582, 4.616], [9.757, 2.551, 2.021], [3.406, 1.768, 0.393], [6.926, 8.651, 2.997], [0.641, 5.959, 8.746], [1.273, 5.628, 0.582], [2.921, 10.071, 7.76], [2.318, 7.481, 6.939], [0.249, 10.491, 6.719], [8.385, 4.841, 3.257], [4.626, 1.964, 2.861], [10.445, 8.026, 6.78], [4.046, 4.334, 7.706], [0.908, 0.263, 9.85], [4.952, 10.37, 1.626], [6.358, 5.17, 9.546], [1.455, 3.256, 9.682], [4.543, 8.824, 3.795], [8.451, 0.873, 6.88], [5.252, 0.709, 5.016], [9.615, 4.394, 10.368], [6.851, 5.108, 6.988], [2.465, 6.471, 4.524], [2.191, 7.728, 2.206], [7.754, 9.915, 5.139], [3.326, 9.002, 9.971], [4.544, 7.529, 1.226], [0.438, 8.115, 10.471], [6.017, 2.409, 9.685], [8.367, 9.249, 1.084], [1.783, 4.819, 6.446], [8.798, 2.811, 5.066], [5.994, 2.011, 7.007], [6.099, 8.201, 9.588], [1.686, 3.166, 2.294], [8.211, 3.021, 8.406], [0.217, 5.498, 4.176], [6.704, 0.236, 0.04], [3.567, 5.698, 10.326], [9.805, 6.589, 1.716], [5.484, 10.609, 8.346], [4.916, 6.858, 7.723], [1.125, 8.737, 4.579], [7.391, 8.103, 6.945], [0.241, 2.664, 7.571], [2.228, 0.265, 2.608], [5.746, 5.725, 2.744], [2.966, 2.048, 6.216], [9.556, 5.295, 6.596]], "Ta": [[1.668, 9.261, 6.238], [0.468, 6.218, 6.973], [10.188, 6.263, 10.522], [8.214, 2.96, 2.878], [4.212, 0.687, 6.731], [9.879, 2.893, 9.283]], "Zr": [[5.432, 5.711, 0.615], [2.536, 7.353, 0.291]]}}, "run_times": ["melt and quench on the learned potential PET-MAD-S 1.6 (with VASP's single points, to correct its pressure), 6 runs (98 to 102 atoms): 3,714 to 7,162 s each on 4 vCPUs (AMD EPYC, Intel Xeon).", "r²SCAN+rVV10 relaxation in VASP, 6 runs (98 to 102 atoms): 309 to 627 s each on 16 vCPUs (AMD EPYC, Intel Xeon).", "r²SCAN response to a field in VASP, 4 runs (98 to 102 atoms): 1,405 to 1,991 s each on 16 vCPUs (AMD EPYC).", "r²SCAN+rVV10 force constants in VASP, 4 runs (98 to 102 atoms): 580 to 1,027 s each on 16 vCPUs (AMD EPYC).", "r²SCAN+rVV10 elastic constants in VASP, with no result, 2 runs: 1,242 to 1,286 s each on 16 vCPUs (AMD EPYC).", "HSE06 levels in VASP, 4 runs (98 to 102 atoms): 283 to 346 s each on 16 vCPUs (AMD EPYC, Intel Xeon).", "r²SCAN optical spectrum in VASP, 4 runs (98 to 102 atoms): 587 to 921 s each on 16 vCPUs (AMD EPYC).", "r²SCAN+rVV10 elastic constants in VASP, 4 runs (98 to 102 atoms): 834 to 1,784 s each on 16 vCPUs (AMD EPYC)."]}